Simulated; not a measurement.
{"formula": "C10H12FeN6O2PdS4", "space_group": "P-1", "property": "surface energy and band edges", "of": {"face": "(1 1 0)", "terminations": ["H, with half a plane of H at 0.82 Å, C at 0.92 Å, H at 1.10 Å, HO at 2.01 Å, S at 2.46 Å and C at 2.81 Å beneath it as cut", "H, with C at 0.80 Å, H at 0.96 Å, HN at 1.14 Å, C at 1.42 Å, half a plane of H at 1.77 Å, C at 1.88 Å, H at 2.06 Å, C at 2.14 Å, HN at 2.42 Å and C at 2.76 Å beneath it as cut"]}, "method": {"name": "r²SCAN+rVV10 on a slab, with HSE06 for the band edges that are marked so", "program": "dft", "known_error": "Magnets with a gap are untested, and on ten faces of other crystals ionisation energies were on average 0.8 eV too low in r²SCAN and 0.4 eV off in HSE06, and up to 1.7 and 1.1 too low."}, "notes": ["The slab was started in the crystal's magnetic order, and no other was tried at the face.", "Layers, chains or molecules can stay where they began, with forces under the limit, so the outer atoms' moves are unsure.", "The moments are sizes, for each element's outermost atoms, however deep those lie. Each is within a sphere whose radius is about 0.4 of its atom's shortest bond, so a change in that bond at the face changes the value by that alone.", "The cut isn't flat, but goes round some atoms.", "The cut breaks only hydrogen bonds, 1.4 H···N (1.74 Å) per nm², for the two new faces together.", "The slab's two sides differ, so its energy and stress are their means, and any pair of numbers is in the order of the terminations.", "The slab's atoms weren't shaken in DFT, so any distortion that orders the orbitals at the face may have been missed. In our tests with a U on six faces whose ions have a choice of orbitals, shaking lowered two surface energies, by 12 and 23%.", "The slab is bare and stoichiometric. A learned potential (PET-OMat) chose its cut, and r²SCAN+rVV10 relaxed it from the crystal's own positions, with its middle held. A reconstruction may have been missed.", "The remaining notes are on the crystal's structure and ground state.", "Without a U, the gap in r²SCAN+rVV10 of a compound with moments on an open d shell can be several times too narrow.", "r²SCAN+rVV10 can choose the wrong magnetic order, or give one to a crystal that really has none."], "caution": "Some of these results are doubtful; see the notes after them.", "values": {"mean_surface_energy_J_per_m2": 0.17, "cleavage_energy_meV_per_A2": 21.1, "ionisation_energy_eV": [4.4, 3.92], "electron_affinity_eV": [4.11, 3.62], "ionisation_energy_hse06_eV": [5.21, 4.73], "electron_affinity_hse06_eV": [3.82, 3.34], "mean_tensile_surface_stress_averaged_over_directions_N_per_m": 0.1, "outer_atoms_move_out_from_slab_middle_A": [{"H": -0.61}, {"H": -0.19}], "moment_within_spheres_of_topmost_atoms_μB": [{"Fe": 3.56}, {"Fe": 3.58}], "their_moment_within_spheres_in_the_crystal_μB": [{"Fe": 3.58}, {"Fe": 3.58}]}, "structure": {"cell": {"a": 7.306, "b": 7.803, "c": 8.214, "alpha": 90.89, "beta": 92.73, "gamma": 69.87}, "sites": [["Fe", "1a", 0, 0, 0], ["Pd", "1h", 0.5, 0.5, 0.5], ["C", "2i", 0.0147, 0.4263, 0.3509], ["C", "2i", 0.0167, 0.3245, 0.4888], ["C", "2i", 0.2853, 0.8932, 0.3241], ["C", "2i", 0.3004, 0.1841, 0.9176], ["C", "2i", 0.3597, 0.6885, 0.8396], ["O", "2i", 0.0967, 0.2095, 0.921], ["N", "2i", 0.0023, 0.3982, 0.6373], ["N", "2i", 0.1868, 0.9537, 0.2075], ["N", "2i", 0.2233, 0.8064, 0.884], ["H", "2i", 0.0267, 0.366, 0.2301], ["H", "2i", 0.0362, 0.2739, 0.8173], ["H", "2i", 0.0296, 0.1822, 0.4793], ["H", "2i", 0.3191, 0.314, 0.8929], ["H", "2i", 0.3664, 0.1345, 0.0369], ["H", "2i", 0.3701, 0.0851, 0.824], ["S", "2i", 0.4175, 0.8179, 0.4919], ["S", "2i", 0.4465, 0.4784, 0.2166]], "relaxed_in": "r²SCAN+rVV10", "starting_structure": "a measured one from the Crystallography Open Database", "slab": {"atoms": 216, "thickness_A": 18.5, "surface_cell": {"a": 11.78, "b": 12.09, "gamma": 87.0}}}, "ground_state": {"method": "r²SCAN+rVV10", "program": "dft", "energy_above_hull_meV_per_atom": 281, "magnetic_order": "antiferromagnetic", "kind_of_order_is_decided_in_this_method": false}, "notes_on_the_results": {"notes": ["Relaxing moves H atoms by up to 2.9 Å, so the values are of a face that has rearranged, and may no longer end as it was cut.", "The remaining notes are on the crystal's structure and ground state.", "Its volume ends 5% smaller than in the measured structure from which it began. The calculation leaves out thermal and zero-point expansion.", "With one of its ions in another spin state, the crystal lies about as low, and the real one may be in that state."]}, "run_times": {"this_property": ["The learned potential PET-OMat, first guess at the structure, which DFT may not use (72 atoms): 42 s on 4 vCPUs (AMD EPYC).", "The learned potential PET-OMat, screening and relaxations of candidate slabs, 5 runs: from 10 s (at most 96 atoms) to 20 min (at most 200 atoms, 6 faces) on 16 vCPUs, summing to 41 min.", "r²SCAN+rVV10 single point, 16 runs (spin-polarised): from 40 s (72 atoms, 6 k-points, cell with vacuum) to 7.4 min (216 atoms, 9 k-points, cell with vacuum) on 16 vCPUs (AMD EPYC), summing to 45 min.", "r²SCAN+rVV10 relaxation in a fixed cell, 8 runs (spin-polarised, cell with vacuum): from 2.0 min (72 atoms, 8 k-points, 10 steps) to 26 min (216 atoms, 4 k-points, 35 steps) on 16 vCPUs (AMD EPYC), summing to 80 min.", "r²SCAN+rVV10 single point with band energies, 6 runs (spin-polarised): from 18 s (72 atoms, 12 k-points, bands at 1 k-point) to 12 min (216 atoms, 9 k-points, bands at 14 k-points, cell with vacuum) on 16 vCPUs (AMD EPYC), summing to 34 min.", "HSE06 single point with band energies (72 atoms, 8 k-points, bands at 2 k-points, spin-polarised): 99 s on 32 vCPUs (AMD EPYC).", "HSE06 single point, 3 runs (spin-polarised, cell with vacuum): from 6.2 min (72 atoms, 6 k-points) to 22 min (144 atoms, 4 k-points) on 16 vCPUs (AMD EPYC), summing to 45 min.", "Together these used 66 vCPU-hours.", "These runs were for 4 cuts of its faces together."]}}